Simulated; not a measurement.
{"formula": "ZnTe", "space_group": "F-43m", "property": "the gap, split-off energies, and Rashba and valley splittings of an insulator", "method": {"name": "a study of the band edges with spin–orbit coupling, starting from the crystal as relaxed in r²SCAN+rVV10", "program": "dft", "settings": {"functional": "r2SCAN"}, "run_in": "r²SCAN with spin–orbit coupling", "as_run": ["The DFT code calculated the crystal again in r²SCAN with spin–orbit coupling, self-consistently and with no atom moved."], "in_general": "The DFT code finds the band edges self-consistently with spin–orbit coupling, on the ground state's structure. A Rashba or other linear coefficient is half the slope at which the spins' branches part, from where time reversal joins them. In r²SCAN, split-off energies lie typically 5% under the measurements in Carrier and Wei (arXiv:cond-mat/0403409). One giant Rashba splitting matches Sakano's photoemission (arXiv:1205.3005). The gaps are too narrow. The DFT code gives the levels and spins. Our own scripts take their differences and slopes, and take the crystal field out of a split-off energy by Hopfield's model."}, "notes": ["The DFT code calculated the crystal again in r²SCAN with spin–orbit coupling, self-consistently and with no atom moved."], "values": {"band_gap_with_spin–orbit_coupling_in_r²SCAN_in_eV": 1.6, "split-off_energy_of_the_valence_edge_in_r²SCAN_in_eV": 0.869, "spin_splitting_at_the_valence_edge_in_r²SCAN_in_meV": 0, "linear_coefficient_of_the_valence_edge's_spin_splitting_in_r²SCAN_in_eV_Å": null, "share_of_Rashba's_pattern_in_the_valence_edge's_spins_in_r²SCAN_in_%": null, "share_of_the_valence_edge's_spins_on_one_axis_in_r²SCAN_in_%": null, "overall_share_of_the_valence_edge's_spins_on_one_axis_in_r²SCAN_in_%": null, "split-off_energy_of_the_conduction_edge_in_r²SCAN_in_eV": null, "spin_splitting_at_the_conduction_edge_in_r²SCAN_in_meV": 0, "linear_coefficient_of_the_conduction_edge's_spin_splitting_in_r²SCAN_in_eV_Å": 0.0, "share_of_Rashba's_pattern_in_the_conduction_edge's_spins_in_r²SCAN_in_%": 0, "share_of_the_conduction_edge's_spins_on_one_axis_in_r²SCAN_in_%": null, "overall_share_of_the_conduction_edge's_spins_on_one_axis_in_r²SCAN_in_%": null, "valley_splitting_of_the_valence_edge_in_r²SCAN_in_meV": 0}, "structure": {"cell": {"a": 6.082}, "sites": [["Zn", "4a", 0, 0, 0], ["Te", "4c", 0.25, 0.25, 0.25]], "relaxed_in": "r²SCAN+rVV10", "starting_structure": "a measured one from the Crystallography Open Database"}, "notes_on_the_results": {"notes": ["Band gap with the coupling: 1.60 eV, direct, at Γ, against 1.87 eV without it.", "Without the coupling, the valence edge at Γ is a threefold level. With it, the edge there is fourfold, counting spins, and a twofold level lies 869 meV lower, which is the split-off energy.", "Without the coupling, the conduction edge isn't a threefold level that lies clear of the other bands, so it gets no split-off energy.", "Spins at the valence edge: the band's two branches lie within 1 meV of each other. At Γ the level is fourfold, or nearly, so no one linear coefficient describes it.", "Spins at the conduction edge: the band's two branches lie within 1 meV of each other. Near Γ they have no splitting that is linear in k, or one with a coefficient under 0.05 eV Å."]}, "run_times": {"this_calculation": ["r²SCAN single point, 2 runs (2 atoms): 2 s (6×6×6 k-mesh) and 2 s (9×9×9 k-mesh) on 4 vCPUs (Intel Xeon).", "r²SCAN single point with band energies, 2 runs (2 atoms, 6×6×6 k-mesh): 2 s (bands at 45 k-points) and 2 s (bands at 9 k-points) on 4 vCPUs (Intel Xeon).", "r²SCAN+SOC single point with band energies (2 atoms, 6×6×6 k-mesh, with a search for the band edges over many further k-points): 29 s on 4 vCPUs (Intel Xeon).", "Together these used 2.5 vCPU-minutes."]}}